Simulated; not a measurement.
{"material": "amorphous SiO₂/largely crystalline HfO₂ with an oxide layer of 75% Mo and 25% La", "family": "dipole layers between amorphous silica and largely crystalline hafnia", "design": {"dopant": "Mo", "codopant": "La", "share": 25}, "added_cations_1e14_per_cm2": {"La": 1.81, "Mo": 5.44}, "method": "Learned potentials made this structure. NEP89 quenched the two films, and PET-MAD relaxed them, and then, with every mass set to 25 u, melted the middle of the stack at 5000 K, held it at 3200 K for 4.5 ps, cooled it to 1400 K in 9 ps and then to 100 K, and relaxed it. r²SCAN at 500 eV (PAW, Γ point, dipole correction) then relaxed it for up to 12 steps, towards 0.12 eV/Å. Atoms tagged 0 stayed where the potentials put them, and those tagged 2 moved as one body. The undoped stacks' and crystalline oxides' values were calculated beforehand in the DFT code, with the same PAW files. A threshold shift is the vacuum step of a blank, which is the same stack with a layer of HfO₂, less this stack's.", "check_against_measurements": "This method missed its check: for six elements, differences between mean shifts were 0.32 V off, where 0.25 was allowed and predicting no change gives 0.44. That supports a large change's direction, and not its size. The other quantities are unchecked. No measured shift was compared for Mo.", "limits": "There is no silicon channel, gate metal or fixed charge, and the layer was put at the interface by hand. The potentials have no explicit long-range electrostatics. PET-MAD's energies favour large dipoles more than r²SCAN's do, so it probably exaggerates differences between layers. The slab's free faces can set its gap. The melt's height is fixed by an assumed volume for each oxide, which the added thickness mostly repeats.", "note": "This is one small glass. Its step scatters from glass to glass by 0.6 to 1.2 V, depending on the layer, so only the mean of many is a prediction. A state's shares are as the DFT code divides it among the atoms, and another division would give other shares.", "zero_of_the_shifts": "The blank only adds HfO₂ to HfO₂, which should shift nothing, yet its vacuum step lies 0.26 ± 0.05 V from that of the stack with no layer, for an unknown cause. So the zero of these shifts is unsure by about that much, and those from the blank were mostly more negative than the measured ones.", "threshold_shift_of_all_cells_V": {"mean": -0.326, "standard_error": 0.084, "cells": 125, "mean_from_the_stack_with_no_layer": -0.053}, "r2SCAN": {"vacuum_step_hafnia_less_silica_eV": -0.374, "slab_gap_eV": 2.41, "highest_filled_state_shares": {"O": 0.95, "Si": 0.0, "Hf": 0.05, "Mo": 0.0, "La": 0.0}, "lowest_empty_state_shares": {"O": 0.4, "Si": 0.0, "Hf": 0.03, "Mo": 0.57, "La": 0.0}, "threshold_shift_V": -0.68, "largest_force_left_eV_per_angstrom": 0.098, "dopants": {"La": {"effective_coordination_number": 5.25, "oxygen_bond_angstrom": 2.398, "share_of_its_oxygens_on_Si": 0.0, "share_of_its_oxygens_on_Hf": 0.2}, "Mo": {"effective_coordination_number": 4.13, "oxygen_bond_angstrom": 1.786, "share_of_its_oxygens_on_Si": 0.0, "share_of_its_oxygens_on_Hf": 0.52}}, "Si_O_Si_bridges": 48, "oxygens_on_one_Si": 0, "O_O_bonds": 0}, "structure_from_the_learned_potentials": {"cell_angstrom": [10.5, 10.5, 31.0], "elements": "O Si O O O Si Si Si Si O O Si O O Si O O Si O O O Si O O O O O Si Si Si O O O O O Si O Si O Si O O O Si Si O O O Si Si O O Si O Si O O O O O O Si O O Si O O O O O O Si Hf O O Hf O Hf O Hf O O Hf O Hf O O O O O Hf Hf Hf O O Hf O O O Hf O Hf O Hf O O O O Hf Hf Hf Hf O Hf O O O Hf O O O O O Hf O Hf O O O O Hf O O O O Hf O O O O O Hf O O O O O O O Mo O O La Mo Mo O La O O O O O O Mo O O O O O O Mo Mo O", "tags": "00010110100001111010110111100011010001011100000110011110100001100101011122221121112222111111222122112222111122111222211221212211111221112122221111111111111111111111111111111", "positions_angstrom": [[9.705, 2.914, 5.526], [5.353, 4.503, 6.936], [2.316, 9.972, 6.05], [6.131, 3.711, 10.845], [0.91, 6.389, 7.866], [9.163, 6.255, 12.08], [5.224, 10.44, 11.941], [0.956, 6.766, 6.267], [1.555, 7.038, 11.89], [6.154, 0.969, 8.132], [7.594, 1.298, 5.964], [10.492, 2.656, 8.676], [0.578, 3.699, 7.58], [7.614, 8.656, 10.504], [4.932, 2.662, 11.134], [1.51, 7.225, 10.287], [2.179, 10.065, 10.443], [9.18, 1.547, 6.302], [5.264, 10.084, 10.349], [6.654, 5.392, 6.557], [1.066, 3.665, 11.923], [2.254, 9.898, 12.066], [1.204, 1.643, 9.054], [0.97, 0.198, 12.662], [8.082, 7.337, 12.708], [5.566, 1.528, 12.109], [9.086, 4.622, 12.198], [7.882, 5.614, 7.562], [3.874, 9.891, 6.587], [2.011, 6.292, 9.052], [0.136, 6.713, 12.576], [6.41, 6.284, 10.198], [5.508, 2.968, 6.419], [2.548, 5.784, 12.29], [10.183, 0.298, 5.952], [0.75, 9.684, 6.516], [4.953, 0.424, 5.884], [7.735, 7.195, 9.826], [9.308, 1.839, 7.901], [2.4, 4.393, 11.394], [10.137, 0.073, 10.402], [3.675, 3.483, 11.74], [0.666, 5.363, 5.444], [6.073, 1.426, 6.566], [3.725, 6.947, 6.749], [9.153, 5.271, 6.718], [5.13, 4.514, 8.557], [2.272, 4.854, 9.824], [9.991, 3.41, 11.599], [10.303, 4.247, 6.259], [4.221, 5.457, 6.292], [9.886, 3.353, 9.988], [0.98, 0.086, 9.474], [8.874, 9.903, 12.555], [6.316, 4.752, 9.643], [3.804, 10.355, 8.151], [9.559, 1.971, 12.218], [2.442, 7.147, 5.813], [4.506, 8.368, 6.512], [0.769, 9.697, 8.149], [0.193, 8.203, 6.05], [7.724, 8.838, 12.133], [6.302, 9.454, 12.656], [7.91, 7.113, 8.213], [4.909, 0.551, 9.101], [2.153, 8.355, 12.552], [7.689, 4.542, 8.784], [4.385, 1.932, 9.79], [3.37, 6.848, 8.346], [3.728, 10.323, 12.552], [9.061, 6.514, 10.475], [9.995, 0.421, 11.988], [0.89, 6.587, 25.118], [0.882, 2.585, 23.55], [0.89, 5.11, 23.734], [4.388, 1.333, 25.13], [9.548, 1.405, 21.638], [2.503, 9.88, 19.779], [2.64, 5.437, 25.55], [0.794, 2.566, 21.363], [8.319, 8.108, 17.364], [7.921, 9.168, 19.94], [6.138, 3.996, 24.024], [6.14, 0.185, 25.556], [0.887, 1.33, 25.13], [7.886, 10.364, 23.736], [1.14, 0.839, 20.343], [2.556, 3.615, 21.846], [9.726, 0.241, 18.1], [7.733, 2.558, 17.089], [4.33, 7.858, 21.397], [4.261, 4.627, 21.252], [7.889, 6.586, 25.12], [4.385, 7.834, 23.542], [0.888, 10.365, 23.728], [6.337, 1.589, 16.161], [2.637, 2.627, 25.504], [7.884, 2.587, 23.544], [4.71, 0.318, 15.554], [9.098, 2.419, 18.413], [6.141, 7.876, 25.498], [7.888, 1.335, 25.128], [4.389, 10.361, 23.741], [2.638, 3.995, 24.028], [8.017, 6.413, 19.961], [6.122, 3.958, 21.921], [0.662, 8.892, 19.914], [2.176, 3.771, 15.163], [6.138, 9.248, 24.026], [9.637, 9.251, 24.014], [6.304, 10.396, 20.116], [9.577, 5.115, 20.299], [4.808, 2.815, 16.843], [4.389, 6.581, 25.125], [2.632, 7.879, 25.495], [9.631, 2.631, 25.506], [7.884, 7.836, 23.535], [8.1, 7.779, 21.451], [2.802, 7.666, 19.493], [9.639, 5.442, 25.548], [4.388, 5.11, 23.735], [9.568, 9.121, 21.917], [9.639, 7.882, 25.485], [1.134, 7.406, 21.347], [4.385, 2.583, 23.545], [2.637, 9.247, 24.02], [0.794, 6.079, 19.762], [5.133, 3.474, 19.586], [9.635, 3.891, 21.918], [8.132, 3.729, 19.694], [9.727, 10.362, 20.313], [9.64, 0.187, 25.546], [6.139, 5.435, 25.548], [8.047, 1.187, 19.693], [1.477, 5.846, 17.147], [7.713, 2.546, 21.403], [2.634, 0.185, 25.549], [6.207, 8.737, 21.841], [7.888, 5.114, 23.733], [0.891, 7.836, 23.532], [6.135, 2.628, 25.499], [9.636, 3.998, 24.029], [2.6, 9.04, 21.772], [6.297, 1.142, 21.551], [5.303, 5.596, 14.531], [3.612, 1.215, 19.799], [4.575, 9.327, 19.957], [8.159, 5.367, 14.524], [3.987, 6.249, 17.458], [2.5, 6.095, 18.556], [7.65, 10.496, 15.951], [2.859, 9.932, 17.729], [3.093, 5.921, 15.196], [8.996, 9.601, 16.768], [4.009, 9.442, 16.429], [2.906, 6.343, 21.756], [6.364, 6.751, 18.357], [0.151, 3.369, 19.6], [6.783, 5.09, 16.887], [5.381, 8.648, 17.152], [10.424, 2.803, 16.806], [10.184, 9.213, 15.638], [1.723, 1.011, 15.541], [6.733, 4.715, 15.152], [5.201, 6.304, 20.481], [3.229, 8.32, 15.328], [9.796, 6.57, 21.754], [5.682, 0.929, 18.268], [3.029, 4.667, 19.437], [6.556, 2.946, 14.684], [4.374, 2.281, 18.562], [1.604, 2.519, 16.298], [2.551, 2.479, 17.857]]}, "structure_after_r2SCAN": {"cell_angstrom": [10.5, 10.5, 31.0], "elements": "O Si O O O Si Si Si Si O O Si O O Si O O Si O O O Si O O O O O Si Si Si O O O O O Si O Si O Si O O O Si Si O O O Si Si O O Si O Si O O O O O O Si O O Si O O O O O O Si Hf O O Hf O Hf O Hf O O Hf O Hf O O O O O Hf Hf Hf O O Hf O O O Hf O Hf O Hf O O O O Hf Hf Hf Hf O Hf O O O Hf O O O O O Hf O Hf O O O O Hf O O O O Hf O O O O O Hf O O O O O O O Mo O O La Mo Mo O La O O O O O O Mo O O O O O O Mo Mo O", "tags": "00010110100001111010110111100011010001011100000110011110100001100101011122221121112222111111222122112222111122111222211221212211111221112122221111111111111111111111111111111", "positions_angstrom": [[9.705, 2.914, 5.526], [5.353, 4.503, 6.936], [2.316, 9.972, 6.05], [6.134, 3.708, 10.839], [0.91, 6.389, 7.866], [9.144, 6.26, 12.09], [5.212, 10.451, 11.946], [0.956, 6.766, 6.267], [1.548, 7.043, 11.888], [6.154, 0.969, 8.132], [7.594, 1.298, 5.964], [10.492, 2.656, 8.676], [0.578, 3.699, 7.58], [7.603, 8.671, 10.485], [4.93, 2.665, 11.127], [1.506, 7.229, 10.283], [2.174, 10.067, 10.449], [9.18, 1.547, 6.302], [5.254, 10.09, 10.352], [6.654, 5.392, 6.557], [1.073, 3.648, 11.903], [2.246, 9.904, 12.074], [1.204, 1.643, 9.054], [0.958, 0.2, 12.663], [8.067, 7.363, 12.685], [5.558, 1.536, 12.106], [9.1, 4.625, 12.17], [7.882, 5.614, 7.562], [3.874, 9.891, 6.587], [2.011, 6.292, 9.052], [0.12, 6.734, 12.561], [6.407, 6.286, 10.194], [5.508, 2.968, 6.419], [2.534, 5.788, 12.275], [10.183, 0.298, 5.952], [0.75, 9.684, 6.516], [4.953, 0.424, 5.884], [7.731, 7.203, 9.826], [9.308, 1.839, 7.901], [2.4, 4.4, 11.39], [10.133, 0.075, 10.398], [3.679, 3.495, 11.722], [0.666, 5.363, 5.444], [6.073, 1.426, 6.566], [3.725, 6.947, 6.749], [9.153, 5.271, 6.718], [5.13, 4.514, 8.557], [2.266, 4.852, 9.814], [9.997, 3.409, 11.589], [10.303, 4.247, 6.259], [4.221, 5.457, 6.292], [9.883, 3.359, 9.977], [0.978, 0.086, 9.478], [8.857, 9.919, 12.542], [6.317, 4.753, 9.643], [3.804, 10.355, 8.151], [9.556, 1.976, 12.208], [2.442, 7.147, 5.813], [4.506, 8.368, 6.512], [0.769, 9.697, 8.149], [0.193, 8.203, 6.05], [7.71, 8.857, 12.114], [6.29, 9.46, 12.647], [7.91, 7.113, 8.213], [4.909, 0.551, 9.101], [2.146, 8.359, 12.554], [7.689, 4.542, 8.784], [4.384, 1.934, 9.783], [3.37, 6.848, 8.346], [3.717, 10.335, 12.556], [9.048, 6.519, 10.479], [9.988, 0.426, 11.984], [1.13, 6.656, 25.231], [1.122, 2.654, 23.663], [1.13, 5.18, 23.848], [4.628, 1.402, 25.244], [9.79, 1.476, 21.754], [2.741, 9.968, 19.889], [2.88, 5.506, 25.664], [1.034, 2.642, 21.478], [8.545, 8.136, 17.508], [8.167, 9.235, 20.068], [6.378, 4.066, 24.137], [6.38, 0.254, 25.67], [1.126, 1.399, 25.243], [8.126, 10.433, 23.849], [1.38, 0.91, 20.472], [2.796, 3.694, 21.949], [9.958, 0.262, 18.24], [7.983, 2.643, 17.225], [4.566, 7.943, 21.517], [4.502, 4.698, 21.364], [8.129, 6.655, 25.234], [4.625, 7.903, 23.656], [1.128, 10.434, 23.842], [6.595, 1.656, 16.329], [2.877, 2.696, 25.618], [8.123, 2.656, 23.658], [4.993, 0.366, 15.679], [9.356, 2.462, 18.537], [6.381, 7.945, 25.611], [8.127, 1.404, 25.242], [4.629, 10.43, 23.855], [2.878, 4.064, 24.142], [8.251, 6.477, 20.069], [6.375, 4.04, 22.03], [0.917, 8.957, 20.038], [2.352, 3.833, 15.26], [6.378, 9.317, 24.139], [9.877, 9.32, 24.128], [6.551, 10.468, 20.253], [9.822, 5.188, 20.409], [5.079, 2.897, 16.972], [4.629, 6.65, 25.239], [2.872, 7.948, 25.609], [9.87, 2.7, 25.62], [8.124, 7.905, 23.649], [8.334, 7.841, 21.563], [3.072, 7.749, 19.563], [9.879, 5.511, 25.662], [4.627, 5.179, 23.848], [9.821, 9.166, 22.032], [9.878, 7.951, 25.599], [1.358, 7.489, 21.487], [4.625, 2.652, 23.658], [2.877, 9.316, 24.134], [1.041, 6.161, 19.883], [5.388, 3.572, 19.715], [9.886, 3.968, 22.024], [8.387, 3.794, 19.796], [9.975, 10.424, 20.454], [9.879, 0.256, 25.659], [6.378, 5.504, 25.662], [8.288, 1.257, 19.815], [1.671, 5.957, 17.272], [7.947, 2.623, 21.516], [2.874, 0.254, 25.662], [6.448, 8.826, 21.95], [8.128, 5.183, 23.846], [1.13, 7.905, 23.645], [6.375, 2.697, 25.613], [9.876, 4.068, 24.143], [2.829, 9.106, 21.884], [6.531, 1.226, 21.671], [5.327, 5.508, 14.554], [3.828, 1.326, 19.907], [4.79, 9.449, 20.108], [8.185, 5.431, 14.399], [4.185, 6.279, 17.539], [2.715, 6.168, 18.688], [7.882, 10.536, 16.108], [3.079, 10.02, 17.834], [3.189, 6.015, 15.374], [9.224, 9.633, 16.916], [4.241, 9.519, 16.552], [3.137, 6.43, 21.855], [6.594, 6.766, 18.456], [0.401, 3.437, 19.702], [6.972, 5.195, 16.855], [5.571, 8.704, 17.333], [10.663, 2.712, 16.878], [10.401, 9.236, 15.774], [2.062, 1.034, 15.572], [6.83, 4.745, 15.149], [5.442, 6.39, 20.599], [3.472, 8.399, 15.438], [10.022, 6.632, 21.869], [5.917, 1.013, 18.414], [3.263, 4.728, 19.541], [6.771, 2.952, 14.783], [4.613, 2.381, 18.686], [1.853, 2.52, 16.361], [2.803, 2.524, 17.909]]}, "run_times": ["melt and quench of 2 cells with the learned potential PET-MAD, 64 runs (173 atoms): 2,351 to 5,609 s each on 4 vCPUs (AMD EPYC, Intel Xeon).", "r²SCAN relaxation, 127 runs (173 atoms): 161 to 933 s each on 16 vCPUs (AMD EPYC, Intel Xeon).", "HSE06 single point, 4 runs (173 atoms): 524 to 1,061 s each on 16 vCPUs (AMD EPYC, Intel Xeon)."]}